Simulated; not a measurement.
{"material": "amorphous SiO₂/largely crystalline HfO₂ with an oxide layer of 75% Lu and 25% V", "family": "dipole layers between amorphous silica and largely crystalline hafnia", "design": {"dopant": "Lu", "codopant": "V", "share": 25}, "added_cations_1e14_per_cm2": {"Lu": 5.44, "V": 1.81}, "method": "Learned potentials made this structure. NEP89 quenched the two films, and PET-MAD relaxed them, and then, with every mass set to 25 u, melted the middle of the stack at 5000 K, held it at 3200 K for 4.5 ps, cooled it to 1400 K in 9 ps and then to 100 K, and relaxed it. r²SCAN at 500 eV (PAW, Γ point, dipole correction) then relaxed it for up to 12 steps, towards 0.12 eV/Å. Atoms tagged 0 stayed where the potentials put them, and those tagged 2 moved as one body. The undoped stacks' and crystalline oxides' values were calculated beforehand in the DFT code, with the same PAW files. A threshold shift is the vacuum step of a blank, which is the same stack with a layer of HfO₂, less this stack's.", "check_against_measurements": "This method missed its check: for six elements, differences between mean shifts were 0.32 V off, where 0.25 was allowed and predicting no change gives 0.44. That supports a large change's direction, and not its size. The other quantities are unchecked. No measured shift was compared for Lu. No measured shift was compared for V.", "limits": "There is no silicon channel, gate metal or fixed charge, and the layer was put at the interface by hand. The potentials have no explicit long-range electrostatics. PET-MAD's energies favour large dipoles more than r²SCAN's do, so it probably exaggerates differences between layers. The slab's free faces can set its gap. The melt's height is fixed by an assumed volume for each oxide, which the added thickness mostly repeats.", "note": "This is one small glass. Its step scatters from glass to glass by 0.6 to 1.2 V, depending on the layer, so only the mean of many is a prediction. A state's shares are as the DFT code divides it among the atoms, and another division would give other shares.", "zero_of_the_shifts": "The blank only adds HfO₂ to HfO₂, which should shift nothing, yet its vacuum step lies 0.26 ± 0.05 V from that of the stack with no layer, for an unknown cause. So the zero of these shifts is unsure by about that much, and those from the blank were mostly more negative than the measured ones. This layer's mean shift is negative from the blank and positive from the stack with no layer, so the calculation doesn't show which way it moves a threshold.", "threshold_shift_of_all_cells_V": {"mean": -0.107, "standard_error": 0.081, "cells": 127, "mean_from_the_stack_with_no_layer": 0.166}, "r2SCAN": {"vacuum_step_hafnia_less_silica_eV": -0.71, "slab_gap_eV": 1.447, "highest_filled_state_shares": {"Si": 0.0, "O": 0.96, "Hf": 0.04, "Lu": 0.0, "V": 0.0}, "lowest_empty_state_shares": {"Si": 0.0, "O": 0.28, "Hf": 0.02, "Lu": 0.01, "V": 0.68}, "threshold_shift_V": -1.265, "largest_force_left_eV_per_angstrom": 0.117, "dopants": {"Lu": {"effective_coordination_number": 5.19, "oxygen_bond_angstrom": 2.195, "share_of_its_oxygens_on_Si": 0.74, "share_of_its_oxygens_on_Hf": 0.37}, "V": {"effective_coordination_number": 3.93, "oxygen_bond_angstrom": 1.723, "share_of_its_oxygens_on_Si": 0.14, "share_of_its_oxygens_on_Hf": 0.57}}, "Si_O_Si_bridges": 39, "oxygens_on_one_Si": 19, "O_O_bonds": 0}, "structure_from_the_learned_potentials": {"cell_angstrom": [10.5, 10.5, 29.0], "elements": "Si Si O O O Si O Si Si O O Si O O Si O O O O O O Si O O Si Si Si Si O O O Si O O O O Si O Si O O O O O Si O O O Si O O Si O Si O O Si O O O Si O Si O O O O O Si O Si O O O O Hf O Hf O Hf O O Hf O Hf Hf O O Hf O O O Hf O Hf O Hf O O O Hf O Hf O Hf Hf O Hf O O O O O O O O O O O O Hf O O O O Hf Hf O O Hf O O O Hf Hf Hf O Hf O O Hf O O O O O Lu O V O O Lu Lu O O O O V O Lu Lu O O Lu O O", "tags": "0110110001000111101101101011110110011101111111001001001110100000110001002121111122221222211212122111112211122121112121212212121212222122211122111111111111111111111111", "positions_angstrom": [[5.265, 9.789, 6.066], [7.438, 5.802, 9.105], [7.634, 4.736, 12.972], [4.364, 3.748, 6.471], [8.527, 5.368, 10.214], [8.354, 5.578, 14.173], [2.082, 4.79, 7.122], [4.171, 7.804, 8.08], [0.012, 1.104, 6.793], [4.074, 7.925, 9.674], [4.382, 6.175, 7.799], [0.307, 8.926, 5.802], [2.952, 1.602, 7.276], [8.765, 9.747, 16.469], [10.448, 8.065, 10.741], [6.367, 3.341, 10.907], [6.93, 2.216, 13.276], [5.263, 8.869, 7.444], [8.871, 1.117, 12.213], [2.779, 5.201, 13.54], [6.665, 4.502, 8.592], [5.134, 7.254, 10.742], [1.793, 2.918, 9.012], [0.81, 10.486, 5.905], [10.402, 1.084, 12.666], [8.231, 9.89, 6.038], [4.327, 5.463, 13.172], [7.134, 0.655, 12.826], [2.995, 0.012, 12.186], [1.402, 8.816, 10.677], [0.596, 0.721, 8.291], [6.53, 3.585, 12.512], [10.052, 1.59, 16.478], [3.448, 6.298, 5.43], [4.139, 8.991, 5.14], [9.662, 8.378, 12.086], [1.972, 10.286, 10.972], [7.837, 2.023, 9.17], [2.056, 1.378, 8.609], [4.436, 6.07, 11.634], [9.367, 8.647, 9.559], [0.139, 0.117, 13.95], [6.374, 6.794, 9.774], [9.886, 5.7, 17.592], [10.119, 5.098, 10.074], [5.476, 0.184, 13.482], [1.498, 8.148, 5.01], [10.365, 4.466, 8.598], [9.601, 0.332, 17.379], [6.758, 9.815, 5.38], [2.825, 8.132, 7.221], [6.571, 3.008, 9.295], [8.307, 6.558, 7.891], [2.994, 7.885, 5.613], [5.155, 6.374, 14.284], [2.734, 0.427, 9.7], [3.88, 0.053, 13.522], [8.932, 0.849, 6.43], [0.302, 6.584, 10.227], [9.318, 9.075, 5.112], [3.603, 5.219, 6.691], [0.397, 2.699, 6.683], [4.455, 2.186, 7.078], [5.073, 0.924, 6.241], [3.225, 1.052, 14.603], [0.198, 4.186, 11.211], [5.297, 2.321, 8.477], [10.45, 8.149, 7.22], [1.056, 3.74, 7.791], [5.676, 8.324, 11.748], [9.045, 8.014, 8.049], [8.076, 9.159, 7.471], [2.101, 5.646, 23.93], [7.791, 7.126, 14.402], [9.097, 5.646, 23.926], [9.492, 7.809, 17.804], [0.188, 9.73, 17.955], [3.953, 5.232, 19.16], [9.003, 9.594, 20.381], [7.31, 0.288, 19.796], [9.09, 2.836, 23.986], [2.096, 0.395, 23.936], [0.348, 1.687, 23.564], [0.352, 0.434, 21.98], [5.948, 2.945, 17.882], [9.104, 9.525, 22.466], [9.102, 0.397, 23.938], [0.347, 3.16, 22.178], [3.849, 6.936, 23.562], [5.051, 1.191, 16.549], [4.061, 7.211, 19.117], [5.599, 8.085, 23.989], [7.371, 5.544, 19.671], [5.594, 0.395, 23.922], [0.975, 5.761, 16.292], [7.357, 0.428, 21.98], [2.1, 4.273, 22.459], [2.027, 5.263, 17.94], [2.108, 4.421, 20.235], [0.037, 3.518, 18.469], [6.779, 10.468, 16.172], [2.038, 9.302, 20.355], [9.094, 4.271, 22.46], [7.335, 5.682, 21.98], [0.351, 5.407, 19.576], [1.938, 2.918, 18.713], [8.018, 4.884, 15.637], [5.592, 4.275, 22.463], [2.101, 2.838, 23.987], [7.617, 7.015, 18.242], [2.099, 8.088, 23.988], [9.083, 0.987, 18.768], [3.953, 3.205, 18.572], [5.627, 4.755, 20.233], [7.354, 8.406, 22.177], [6.787, 10.078, 18.051], [5.594, 5.643, 23.941], [0.102, 7.369, 19.35], [3.837, 0.426, 21.975], [5.096, 4.027, 13.11], [5.6, 9.517, 22.459], [5.592, 2.836, 23.987], [5.693, 9.557, 20.374], [3.85, 8.402, 22.169], [1.479, 1.393, 19.712], [3.844, 1.686, 23.556], [9.082, 3.513, 16.95], [3.846, 3.15, 22.161], [5.299, 5.121, 17.576], [7.348, 6.935, 23.564], [0.352, 8.406, 22.167], [0.354, 5.683, 21.975], [7.342, 3.156, 22.168], [0.36, 10.312, 19.926], [0.352, 6.939, 23.558], [2.101, 9.524, 22.461], [3.853, 5.679, 21.978], [3.913, 9.005, 19.748], [2.37, 1.815, 16.981], [9.944, 5.799, 13.957], [7.345, 1.689, 23.558], [9.104, 8.086, 23.99], [2.181, 9.812, 15.987], [9.088, 4.83, 20.338], [0.484, 3.919, 15.631], [10.462, 7.597, 16.07], [8.526, 0.382, 10.178], [2.661, 6.948, 15.88], [3.437, 0.515, 16.686], [6.873, 0.162, 11.316], [0.603, 2.438, 13.223], [6.306, 6.492, 16.278], [1.175, 1.697, 15.111], [0.596, 0.648, 11.246], [3.827, 8.975, 14.098], [5.992, 8.655, 15.925], [6.361, 1.978, 19.476], [2.409, 8.365, 15.0], [7.636, 4.111, 18.28], [0.872, 4.53, 13.074], [9.607, 8.629, 14.179], [1.275, 8.129, 13.854], [7.457, 2.145, 16.643], [6.04, 8.368, 13.72], [7.695, 10.08, 14.022], [3.645, 10.152, 18.122]]}, "structure_after_r2SCAN": {"cell_angstrom": [10.5, 10.5, 29.0], "elements": "Si Si O O O Si O Si Si O O Si O O Si O O O O O O Si O O Si Si Si Si O O O Si O O O O Si O Si O O O O O Si O O O Si O O Si O Si O O Si O O O Si O Si O O O O O Si O Si O O O O Hf O Hf O Hf O O Hf O Hf Hf O O Hf O O O Hf O Hf O Hf O O O Hf O Hf O Hf Hf O Hf O O O O O O O O O O O O Hf O O O O Hf Hf O O Hf O O O Hf Hf Hf O Hf O O Hf O O O O O Lu O V O O Lu Lu O O O O V O Lu Lu O O Lu O O", "tags": "0110110001000111101101101011110110011101111111001001001110100000110001002121111122221222211212122111112211122121112121212212121212222122211122111111111111111111111111", "positions_angstrom": [[5.265, 9.789, 6.066], [7.437, 5.806, 9.097], [7.609, 4.633, 12.96], [4.364, 3.748, 6.471], [8.512, 5.37, 10.216], [8.35, 5.439, 14.169], [2.082, 4.79, 7.122], [4.171, 7.804, 8.08], [0.012, 1.104, 6.793], [4.053, 7.907, 9.672], [4.382, 6.175, 7.799], [0.307, 8.926, 5.802], [2.952, 1.602, 7.276], [8.762, 9.583, 16.418], [10.461, 8.0, 10.74], [6.361, 3.292, 10.887], [6.905, 2.108, 13.242], [5.263, 8.869, 7.444], [8.86, 1.025, 12.194], [2.775, 5.151, 13.458], [6.665, 4.502, 8.592], [5.126, 7.223, 10.719], [1.797, 2.916, 9.011], [0.81, 10.486, 5.905], [10.393, 0.968, 12.638], [8.231, 9.89, 6.038], [4.332, 5.37, 13.113], [7.119, 0.546, 12.791], [2.991, -0.092, 12.158], [1.414, 8.745, 10.64], [0.596, 0.721, 8.291], [6.513, 3.485, 12.494], [10.063, 1.422, 16.467], [3.448, 6.298, 5.43], [4.139, 8.991, 5.14], [9.675, 8.29, 12.086], [1.975, 10.217, 10.933], [7.845, 2.026, 9.136], [2.056, 1.378, 8.609], [4.485, 5.989, 11.582], [9.383, 8.598, 9.563], [0.13, -0.003, 13.918], [6.374, 6.814, 9.743], [9.893, 5.499, 17.56], [10.095, 5.053, 10.082], [5.475, 0.067, 13.439], [1.498, 8.148, 5.01], [10.365, 4.466, 8.598], [9.603, 0.149, 17.347], [6.758, 9.815, 5.38], [2.825, 8.132, 7.221], [6.574, 3.002, 9.279], [8.307, 6.558, 7.891], [2.994, 7.885, 5.613], [5.154, 6.26, 14.237], [2.734, 0.407, 9.684], [3.886, -0.091, 13.485], [8.932, 0.849, 6.43], [0.322, 6.51, 10.262], [9.318, 9.075, 5.112], [3.603, 5.219, 6.691], [0.397, 2.699, 6.683], [4.455, 2.186, 7.078], [5.073, 0.924, 6.241], [3.229, 0.884, 14.597], [0.112, 4.083, 11.202], [5.297, 2.321, 8.477], [10.45, 8.149, 7.22], [1.056, 3.74, 7.791], [5.632, 8.295, 11.739], [9.045, 8.014, 8.049], [8.076, 9.159, 7.471], [2.097, 5.403, 23.886], [7.804, 6.989, 14.407], [9.093, 5.403, 23.882], [9.481, 7.611, 17.77], [0.188, 9.538, 17.905], [3.937, 5.036, 19.128], [8.994, 9.352, 20.328], [7.308, 0.073, 19.762], [9.086, 2.594, 23.942], [2.092, 0.153, 23.892], [0.344, 1.445, 23.52], [0.348, 0.191, 21.936], [5.932, 2.762, 17.885], [9.099, 9.282, 22.422], [9.098, 0.154, 23.894], [0.343, 2.918, 22.134], [3.845, 6.693, 23.518], [5.036, 1.022, 16.524], [4.084, 7.018, 19.109], [5.594, 7.843, 23.945], [7.361, 5.349, 19.646], [5.59, 0.153, 23.878], [1.001, 5.589, 16.278], [7.352, 0.186, 21.936], [2.096, 4.031, 22.415], [2.032, 5.091, 17.933], [2.095, 4.194, 20.21], [0.042, 3.322, 18.441], [6.781, 10.317, 16.159], [2.05, 9.065, 20.314], [9.09, 4.028, 22.416], [7.331, 5.439, 21.936], [0.345, 5.212, 19.553], [1.928, 2.697, 18.716], [8.009, 4.726, 15.62], [5.588, 4.033, 22.419], [2.097, 2.595, 23.943], [7.609, 6.809, 18.196], [2.095, 7.845, 23.944], [9.066, 0.782, 18.737], [3.937, 3.013, 18.521], [5.633, 4.52, 20.176], [7.349, 8.164, 22.133], [6.781, 9.876, 18.016], [5.59, 5.401, 23.897], [0.1, 7.175, 19.308], [3.833, 0.184, 21.931], [5.064, 3.913, 13.072], [5.596, 9.274, 22.415], [5.587, 2.593, 23.943], [5.7, 9.337, 20.338], [3.846, 8.16, 22.125], [1.464, 1.143, 19.657], [3.84, 1.444, 23.512], [9.064, 3.342, 16.949], [3.842, 2.907, 22.118], [5.289, 4.942, 17.55], [7.344, 6.692, 23.52], [0.348, 8.164, 22.123], [0.349, 5.44, 21.931], [7.337, 2.913, 22.124], [0.366, 10.047, 19.891], [0.348, 6.697, 23.514], [2.096, 9.281, 22.417], [3.849, 5.436, 21.934], [3.922, 8.82, 19.694], [2.362, 1.61, 16.969], [9.934, 5.652, 13.941], [7.34, 1.447, 23.514], [9.1, 7.843, 23.946], [2.182, 9.618, 15.955], [9.078, 4.63, 20.294], [0.567, 3.757, 15.569], [10.466, 7.416, 16.053], [8.509, 0.355, 10.124], [2.668, 6.789, 15.872], [3.431, 0.337, 16.63], [6.863, 0.11, 11.258], [0.623, 2.31, 13.18], [6.283, 6.34, 16.272], [1.17, 1.576, 15.089], [0.586, 0.553, 11.213], [3.836, 8.833, 14.052], [5.974, 8.513, 15.892], [6.348, 1.761, 19.451], [2.434, 8.19, 14.96], [7.632, 3.917, 18.26], [0.876, 4.409, 13.046], [9.611, 8.5, 14.186], [1.276, 7.975, 13.838], [7.446, 1.96, 16.626], [6.063, 8.23, 13.701], [7.693, 9.95, 13.965], [3.655, 9.95, 18.052]]}, "run_times": ["melt and quench of 2 cells with the learned potential PET-MAD, 64 runs (166 atoms): 2,154 to 5,784 s each on 4 vCPUs (AMD EPYC, Intel Xeon).", "r²SCAN relaxation, 128 runs (166 atoms): 105 to 1,331 s each on 16 vCPUs (AMD EPYC, Intel Xeon).", "HSE06 single point, 4 runs (166 atoms): 448 to 877 s each on 16 vCPUs (AMD EPYC, Intel Xeon)."]}